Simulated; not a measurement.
{"formula": "LaNiCuSi2", "space_group": "I-4m2", "property": "Bader charges", "method": {"name": "r²SCAN, with Bader's analysis of the density", "program": "our DFT code", "known_error": "In our tests on over 100 crystals, our DFT code's and VASP's mean charges of an element differed by 0.01 e in the median, and by about 0.3 e at most, in perchlorates, where our DFT code's match a calculation with all the electrons."}, "notes": ["A Bader charge is not an oxidation state: in a salt it's usually smaller, and in an alloy it also counts how the atoms share the space.", "Our own script averages the atoms' charges, and gives any maximum of the density on a bond between two like atoms of a non-metal or metalloid to those atoms.", "Electrons between the atoms, as in an electride, count as an atom's unless the density has a maximum there."], "caution": "The crystal's structure or ground state is in some doubt; see the notes after the results.", "structure": {"cell": {"a": 4.137, "c": 9.704}, "sites": [["La", "2a", 0, 0, 0], ["Ni", "2c", 0, 0.5, 0.25], ["Cu", "2d", 0, 0.5, 0.75], ["Si", "4e", 0, 0, 0.371]], "relaxed_in": "r²SCAN", "starting_structure": "a calculated one from the Materials Project"}, "values": {"mean_charges_e": {"La": 1.52, "Ni": -0.46, "Cu": -0.31, "Si": -0.37}, "mean_basin_volumes_Å3": {"La": 20.1, "Ni": 14.4, "Cu": 14.0, "Si": 17.2}}, "ground_state": {"method": "r²SCAN", "program": "our DFT code", "energy_above_hull_meV_per_atom": 15, "magnetic_order": "none"}, "notes_on_the_results": {"notes": ["The remaining notes are on the crystal's structure and ground state.", "The crystal lies 15 meV per atom above another structure of this formula, one built by analogy with a form of LaNiCuSn₂, in space group P4/nmm."]}, "run_times": {"this_property": ["Our DFT code, r²SCAN single point with Bader charges (5 atoms, 1,125 k-points): 23 s on 4 vCPUs (AMD EPYC)."]}}